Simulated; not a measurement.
{"formula": "HgCdS2", "space_group": "P-4m2", "property": "Seebeck coefficient against doping and temperature", "of": {"carriers": "electrons"}, "method": {"name": "Boltzmann equation at a constant relaxation time, on r²SCAN's bands with spin–orbit coupling and without rVV10", "program": "The DFT code and BoltzTraP2 26.3.1", "known_error": "In our tests on 18 doped crystals with gaps under 1 eV in r²SCAN, it missed 76 measured coefficients by 24 μV/K in the median, and nine in ten by under 100."}, "notes": ["BoltzTraP2 interpolated the bands from 229 k-points that symmetry leaves distinct, and misses further points near the edges by about 1 meV.", "Each mass is that of one parabolic band with as many electrons and the same conductivity or Seebeck coefficient. Those are of the electrons alone, and count the undoped crystal's own among them.", "The values without an axis are for grains of all orientations side by side.", "While one sign of carrier conducts, the coefficient depends on how the relaxation time changes with energy, and not on its length. The second set of values has scattering in proportion to the density of states, which in doped crystals missed measurements by more, nearly always falling short, and sometimes had the wrong sign.", "The highest power factor is sought among the dopings of 10¹⁷ to 10²¹ per cm³ that give the coefficient the carriers' own sign, and leave the Fermi level within 0.5 eV of the gap.", "Doping only moves the Fermi level in the static crystal's bands, which is crude at 10²¹ per cm³. Phonon drag and polarons are left out, and whether the crystal can be so doped or so heated isn't calculated.", "The remaining notes are on the crystal's structure and ground state.", "Without spin–orbit coupling, a narrow gap in r²SCAN+rVV10 of a compound of Sb, Te, Hg or Tl can be too wide as well as too narrow."], "caution": "Some of these results are doubtful; see the notes after them.", "values": {"net_doping_per_cm3": [1e+18, 1e+19, 1e+20, 1e+21], "seebeck_coefficient_microvolt_per_K": {"300 K": [-189, -63, null, null], "600 K": [-282, -120, null, null], "900 K": [-282, -167, -64, null]}, "seebeck_coefficient_with_scattering_by_density_of_states_microvolt_per_K": {"300 K": [-135, -25, null, null], "600 K": [-216, -61, null, null], "900 K": [-247, -97, -9, null]}, "seebeck_coefficient_by_axis_microvolt_per_K": {"a": {"300 K": [-189, -63, null, null], "600 K": [-281, -120, null, null], "900 K": [-282, -167, -64, null]}, "c": {"300 K": [-189, -63, null, null], "600 K": [-282, -121, null, null], "900 K": [-283, -168, -64, null]}}, "conductivity_over_relaxation_time_1e18_per_ohm_m_s": {"300 K": [0.28, 2.3, null, null], "600 K": [0.25, 2.1, null, null], "900 K": [0.29, 1.9, 12, null]}, "conductivity_over_relaxation_time_by_axis_1e18_per_ohm_m_s": {"a": {"300 K": [0.29, 2.3, null, null], "600 K": [0.25, 2.1, null, null], "900 K": [0.29, 2.0, 12, null]}, "c": {"300 K": [0.28, 2.2, null, null], "600 K": [0.24, 2.1, null, null], "900 K": [0.29, 1.9, 12, null]}}, "undoped_seebeck_coefficient_microvolt_per_K": {"600 K": -377, "900 K": -232}, "undoped_seebeck_coefficient_with_scattering_by_density_of_states_microvolt_per_K": {"600 K": -479, "900 K": -304}, "undoped_seebeck_coefficient_by_axis_microvolt_per_K": {"a": {"600 K": -377, "900 K": -232}, "c": {"600 K": -376, "900 K": -233}}, "undoped_conductivity_over_relaxation_time_1e18_per_ohm_m_s": {"600 K": 0.012, "900 K": 0.16}, "undoped_conductivity_over_relaxation_time_by_axis_1e18_per_ohm_m_s": {"a": {"600 K": 0.012, "900 K": 0.16}, "c": {"600 K": 0.012, "900 K": 0.16}}, "undoped_carriers_of_each_sign_per_cm3": {"600 K": 4.2e+16, "900 K": 6.5e+17}, "fermi_level_above_the_conduction_band_bottom_eV": {"300 K": [0.02, 0.16, null, null], "600 K": [-0.03, 0.14, null, null], "900 K": [-0.09, 0.11, 0.5, null]}, "conductivity_mass_in_electron_masses": {"300 K": [0.099, 0.13, null, null], "600 K": [0.11, 0.13, null, null], "900 K": [0.13, 0.15, 0.23, null]}, "seebeck_mass_in_electron_masses": {"300 K": [0.087, 0.1, null, null], "600 K": [0.095, 0.1, null, null], "900 K": [0.1, 0.11, 0.16, null]}, "highest_power_factor_over_relaxation_time_1e10_W_per_m_K2_s": {"300 K": 1.1, "600 K": 3.1, "900 K": 5.7}, "doping_at_that_power_factor_per_cm3": {"300 K": 2e+18, "600 K": 8e+18, "900 K": 2e+19}, "seebeck_coefficient_at_that_power_factor_microvolt_per_K": {"300 K": -134, "600 K": -133, "900 K": -123}, "gap_of_these_bands_eV": 0.63}, "structure": {"cell": {"a": 4.16, "c": 5.85}, "sites": [["Hg", "1a", 0, 0, 0], ["Cd", "1c", 0.5, 0.5, 0.5], ["S", "2g", 0, 0.5, 0.2533]], "relaxed_in": "r²SCAN+rVV10", "starting_structure": "a calculated one from the Open Quantum Materials Database"}, "ground_state": {"method": "r²SCAN+rVV10", "program": "dft", "energy_above_hull_meV_per_atom": 26, "magnetic_order": "none"}, "notes_on_the_results": {"notes": ["The undoped crystal's own electrons and holes change the coefficient by 10 μV/K or more up to 10¹⁸ per cm³ at 900 K, and the second set's often at heavier doping and lower temperature too. Those values hang on the gap, and on giving electrons and holes the same relaxation time. r²SCAN usually makes a gap too narrow. HSE06 gives these bands a gap of 1.22 eV.", "The bands have a gap of 0.63 eV, against a gap of 0.65 eV without spin–orbit coupling.", "Within 0.3 eV of their bottom, the conduction bands have minima at Γ (one valley).", "The undoped values hang on the gap, and the coefficient above all on the assumption that electrons and holes have the same relaxation time. At 600 K they hold only for a perfect crystal, since a real one's defects can outnumber so few carriers. At 300 K the gap is too wide for the sums to give them.", "A null Seebeck coefficient at one doping is where the Fermi level would lie over 0.5 eV beyond the gap, which wasn't calculated."]}, "run_times": {"this_property": ["r²SCAN single point, 2 runs (4 atoms): 6 s (96 k-points) and 8 s (392 k-points) on 4 vCPUs (AMD EPYC).", "r²SCAN single point with band energies, 2 runs (4 atoms, 216 k-points): 9 s (bands at 3 k-points) and 10 s (bands at 138 k-points) on 4 vCPUs (Intel Xeon).", "r²SCAN+SOC single point with band energies, 2 runs (4 atoms, 245 k-points): 31 s (bands at 16 k-points) and 47 s (bands at 50 k-points) on 4 vCPUs (Intel Xeon).", "r²SCAN+SOC single point with band energies, 2 runs (4 atoms, 245 k-points): 11 s (bands at 102 k-points) and 15 s (bands at 85 k-points) on 16 vCPUs (Intel Xeon).", "BoltzTraP2, band interpolation and Boltzmann transport (4 atoms, 10 bands, 229 irreducible k-points): 17 s on 4 vCPUs (AMD EPYC).", "BoltzTraP2, band interpolation and search for valleys (4 atoms, 10 bands, 229 irreducible k-points): 17 s on 4 vCPUs (AMD EPYC).", "Together these used 17 vCPU-minutes."]}}